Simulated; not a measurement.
{"formula": "K2ScF5", "space_group": "C2/m", "property": "refractive index and optical absorption", "method": {"name": "r²SCAN by independent particles, moved to HSE06's gap, without excitons, local fields, phonons or spin–orbit coupling", "program": "dft", "known_error": "In our tests on 54 crystals with direct gaps over 1.2 eV, it missed the refractive index measured below the gap by 3% on average, while Abbe numbers were about a quarter too high, and absorption near the edge was often only half the measured."}, "notes": ["The onsets rest on HSE06's gap, which is too narrow in such halides, and leave out excitons, which lower a real edge and so take back part of that error. In our tests on five, that gap lay from 1.5 eV under the measured edge of absorption to 0.3 above it.", "Coordinates of k are in the reciprocal axes of the conventional cell.", "The remaining notes are on the crystal's structure and ground state.", "The gap of a halide in r²SCAN is typically 25 to 35% too narrow, by our tests."], "values": {"refractive_index_at_long_wavelengths": 1.44, "electronic_permittivity": 2.06, "refractive_index_at_589_nm": 1.44, "refractive_index_at_589_nm_by_polarisation": {"at 45° from c": 1.43, "along b": 1.44, "at 16° from a": 1.45}, "birefringence_at_long_wavelengths": 0.016, "birefringence_at_589_nm": 0.017, "abbe_number": 94, "onset_of_direct_absorption_at_1_per_μm_eV": 9.3, "onset_above_band_gap_eV": 0.05, "onset_of_direct_absorption_at_10_per_μm_eV": 9.69, "direct_absorption_at_589_nm_per_μm": 0, "efficiency_of_an_ideal_solar_cell_0.5_μm_thick_by_direct_absorption_percent": 0.0}, "structure": {"cell": {"a": 13.201, "b": 5.881, "c": 7.407, "beta": 119}, "sites": [["K", "4i", 0.0246, 0, 0.7516], ["K", "4i", 0.334, 0, 0.7332], ["Sc", "4i", 0.3146, 0, 0.2274], ["F", "4e", 0.25, 0.25, 0], ["F", "4i", 0.1523, 0, 0.186], ["F", "4i", 0.4477, 0, 0.1712], ["F", "8j", 0.1351, 0.2535, 0.5674]], "relaxed_in": "r²SCAN", "starting_structure": "a guess, made by putting other elements into another crystal's structure, and relaxing or resizing it with learned potentials"}, "ground_state": {"method": "r²SCAN", "program": "dft", "energy_above_hull_meV_per_atom": 0, "magnetic_order": "none"}, "notes_on_the_results": {"notes": ["Every transition is moved up by 1.80 eV, which makes the least direct gap 9.28 eV, as in HSE06. The band gap in HSE06 is 9.24 eV, and without phonons nothing is absorbed between the two.", "The transition across r²SCAN's least direct gap, at the zone-boundary point k = (1, 0, −0.5), is weak: its Kane energy 2|p|²/m is 0.07 eV, as a mean over polarisations. That is summed over the 2 transitions within about 0.03 eV of the lowest. The first transition at that point whose mean Kane energy is 1 eV or more lies 0.67 eV higher.", "The polarisations' onsets lie close together: their spread, from where one reaches 1 per μm to where all do, is 0.02 eV.", "Up to 16 eV, the mean ε₂, smoothed by 0.1 eV, has peaks of 2.5 at 10.1 eV, 2.5 at 12.2 eV and 1.7 at 13.9 eV."]}, "run_times": {"this_property": ["HSE06 single point with band energies (16 atoms, 30 k-points, bands at 7 k-points): 26 s on 16 vCPUs (Intel Xeon).", "r²SCAN single point with independent-particle optics (16 atoms, 72 k-points, 36-point k-mesh for the optics, 134 bands, k·p interpolation between the k-points): 70 s on 4 vCPUs (Intel Xeon).", "r²SCAN single point with independent-particle optics (16 atoms, 72 k-points, 1 k-point for the optics, 49 empty bands): 11 s on 4 vCPUs (AMD EPYC).", "Together these used 12 vCPU-minutes."]}}